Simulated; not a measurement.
{"material": "amorphous SiO₂/largely crystalline HfO₂ with an oxide layer of 50% Al and 50% Ba", "family": "dipole layers between amorphous silica and largely crystalline hafnia", "design": {"dopant": "Ba", "codopant": "Al", "share": 50}, "added_cations_1e14_per_cm2": {"Al": 3.63, "Ba": 3.63}, "method": "Learned potentials made this structure. NEP89 quenched the two films, and PET-MAD relaxed them, and then, with every mass set to 25 u, melted the middle of the stack at 5000 K, held it at 3200 K for 4.5 ps, cooled it to 1400 K in 9 ps and then to 100 K, and relaxed it. r²SCAN at 500 eV (PAW, Γ point, dipole correction) then relaxed it for up to 12 steps, towards 0.12 eV/Å. Atoms tagged 0 stayed where the potentials put them, and those tagged 2 moved as one body. The undoped stacks' and crystalline oxides' values were calculated beforehand in the DFT code, with the same PAW files. A threshold shift is the vacuum step of a blank, which is the same stack with a layer of HfO₂, less this stack's.", "check_against_measurements": "This method missed its check: for six elements, differences between mean shifts were 0.32 V off, where 0.25 was allowed and predicting no change gives 0.44. That supports a large change's direction, and not its size. The other quantities are unchecked. Measured with Al alone, in other stacks: +40 mV for each 10¹⁴/cm² (Suarez-Segovia et al., IEEE Electron Device Letters), and +0.12 V for 0.56 nm of its oxide (Zheng et al., IEEE Transactions on Electron Devices, 2022). No measured shift was compared for Ba.", "limits": "There is no silicon channel, gate metal or fixed charge, and the layer was put at the interface by hand. The potentials have no explicit long-range electrostatics. PET-MAD's energies favour large dipoles more than r²SCAN's do, so it probably exaggerates differences between layers. The slab's free faces can set its gap. The melt's height is fixed by an assumed volume for each oxide, which the added thickness mostly repeats.", "note": "This is one small glass. Its step scatters from glass to glass by 0.6 to 1.2 V, depending on the layer, so only the mean of many is a prediction. A state's shares are as the DFT code divides it among the atoms, and another division would give other shares.", "zero_of_the_shifts": "The blank only adds HfO₂ to HfO₂, which should shift nothing, yet its vacuum step lies 0.26 ± 0.05 V from that of the stack with no layer, for an unknown cause. So the zero of these shifts is unsure by about that much, and those from the blank were mostly more negative than the measured ones.", "threshold_shift_of_all_cells_V": {"mean": -0.695, "standard_error": 0.081, "cells": 128, "mean_from_the_stack_with_no_layer": -0.43}, "r2SCAN": {"vacuum_step_hafnia_less_silica_eV": -1.356, "slab_gap_eV": 3.776, "highest_filled_state_shares": {"O": 0.94, "Si": 0.05, "Hf": 0.0, "Ba": 0.01, "Al": 0.0}, "lowest_empty_state_shares": {"O": 0.39, "Si": 0.0, "Hf": 0.6, "Ba": 0.0, "Al": 0.0}, "threshold_shift_V": -0.267, "largest_force_left_eV_per_angstrom": 0.092, "dopants": {"Al": {"effective_coordination_number": 3.97, "oxygen_bond_angstrom": 1.756, "share_of_its_oxygens_on_Si": 0.23, "share_of_its_oxygens_on_Hf": 0.69}, "Ba": {"effective_coordination_number": 6.21, "oxygen_bond_angstrom": 2.77, "share_of_its_oxygens_on_Si": 0.52, "share_of_its_oxygens_on_Hf": 0.48}}, "Si_O_Si_bridges": 44, "oxygens_on_one_Si": 8, "O_O_bonds": 0}, "structure_from_the_learned_potentials": {"cell_angstrom": [10.5, 10.5, 29.0], "elements": "O Si O Si O O O Si Si Si Si O O O O O O O Si O O O O O O O O Si Si O O O Si Si Si Si O O O O O Si O Si Si O O Si O O O Si Si Si O O Si O O O O O O O O O O Si Si O O Si O O O O Hf O Hf O Hf O O O O O O O Hf O O O O Hf O Hf Hf Hf Hf Hf O O O O O O O O Hf Hf O O O O O O O O Hf Hf O O Hf O Hf O O Hf O Hf O Hf O O Hf O Hf O Hf Hf O Hf O O O O Ba Al Al O Al O O Ba Al O O O Ba O Ba O", "tags": "111000110111011110001100110111010010110011110001111000000001000001000001122112111111121221121221221122221211112111222112122222222112112122121122111111111111111111", "positions_angstrom": [[0.714, 5.443, 14.378], [3.856, 1.753, 12.001], [7.873, 1.29, 10.528], [8.991, 2.382, 6.38], [5.299, 9.043, 7.279], [9.316, 6.219, 5.294], [1.95, 10.265, 10.229], [8.597, 9.361, 14.127], [4.609, 7.704, 7.862], [3.788, 7.118, 12.583], [6.711, 2.368, 11.197], [3.215, 8.357, 11.682], [9.418, 9.768, 7.641], [0.093, 6.974, 12.22], [9.663, 5.408, 9.716], [5.106, 6.471, 11.744], [4.298, 5.124, 9.636], [3.86, 3.095, 8.167], [1.38, 1.75, 6.739], [6.755, 5.609, 5.286], [4.204, 7.528, 14.059], [4.89, 7.617, 9.445], [10.026, 8.776, 5.293], [5.055, 3.831, 6.027], [10.193, 2.79, 10.147], [7.851, 0.3, 14.034], [8.08, 2.36, 7.734], [5.376, 6.212, 10.132], [0.997, 5.73, 12.816], [0.875, 9.466, 12.31], [10.437, 7.407, 7.491], [9.968, 9.614, 14.999], [5.292, 5.45, 5.96], [2.692, 6.386, 6.311], [2.686, 0.952, 9.417], [8.342, 5.941, 8.92], [6.938, 5.761, 9.875], [0.475, 4.498, 11.888], [0.071, 2.704, 6.652], [8.96, 0.892, 5.675], [1.784, 4.414, 9.611], [2.358, 9.71, 11.688], [2.579, 6.015, 12.61], [10.231, 8.464, 11.703], [9.948, 10.167, 6.143], [8.339, 5.241, 7.479], [8.464, 3.611, 5.461], [7.328, 1.682, 8.995], [7.783, 8.157, 14.815], [8.906, 8.919, 12.533], [5.444, 1.52, 11.77], [4.161, 2.634, 6.645], [5.199, 0.071, 7.794], [8.218, 5.172, 5.86], [0.951, 0.298, 6.14], [2.693, 2.35, 5.973], [10.4, 7.28, 5.861], [2.547, 5.174, 7.404], [3.906, 0.121, 8.772], [10.134, 8.596, 10.059], [8.208, 7.57, 8.76], [5.4, 6.366, 7.327], [3.919, 6.022, 5.277], [6.625, 0.3, 8.501], [1.715, 1.569, 8.302], [3.146, 2.019, 10.552], [4.995, 1.237, 6.668], [9.597, 8.398, 8.491], [3.162, 4.442, 8.732], [3.12, 7.67, 7.205], [1.366, 6.71, 5.459], [0.278, 4.238, 10.232], [5.635, 5.958, 20.134], [1.818, 9.706, 23.719], [1.82, 6.208, 23.723], [6.904, 7.868, 18.876], [4.032, 4.513, 19.523], [1.817, 2.705, 23.72], [6.976, 8.216, 16.816], [0.622, 6.349, 20.048], [1.704, 8.005, 19.266], [0.316, 5.466, 17.324], [3.589, 1.318, 17.887], [3.311, 6.546, 19.161], [9.446, 0.992, 17.776], [4.224, 4.458, 21.71], [8.627, 4.777, 15.342], [9.473, 4.463, 21.709], [2.969, 7.956, 23.295], [5.537, 9.847, 20.049], [8.175, 10.036, 19.958], [9.477, 7.956, 21.71], [4.84, 8.14, 17.392], [2.966, 0.956, 23.292], [6.744, 0.958, 21.906], [10.34, 4.772, 19.076], [0.383, 9.706, 22.19], [5.634, 6.207, 22.194], [4.921, 7.946, 19.347], [8.757, 8.241, 19.615], [9.47, 0.962, 21.707], [1.498, 4.458, 21.905], [9.51, 9.71, 23.658], [9.508, 2.71, 23.66], [6.528, 6.324, 16.3], [9.511, 6.208, 23.665], [6.45, 10.063, 16.362], [8.989, 8.528, 17.6], [0.008, 9.798, 16.881], [7.179, 4.518, 19.586], [6.748, 4.459, 21.904], [3.105, 3.331, 15.757], [10.482, 2.789, 19.94], [1.437, 0.641, 16.51], [4.22, 0.957, 21.71], [7.071, 6.207, 23.723], [4.261, 9.708, 23.667], [1.392, 8.41, 17.372], [4.18, 0.713, 19.638], [8.215, 0.958, 23.291], [3.148, 9.371, 19.525], [4.261, 6.205, 23.663], [8.22, 7.957, 23.294], [1.503, 7.957, 21.904], [2.966, 4.455, 23.294], [7.067, 2.71, 23.721], [6.751, 7.956, 21.906], [5.63, 2.709, 22.193], [7.069, 9.706, 23.72], [8.912, 1.354, 19.752], [7.526, 2.659, 20.149], [5.631, 9.706, 22.195], [8.624, 5.884, 19.527], [0.238, 9.277, 19.89], [0.381, 2.708, 22.19], [5.689, 4.371, 18.145], [8.218, 4.458, 23.293], [1.495, 0.957, 21.903], [2.084, 2.453, 17.113], [0.383, 6.208, 22.194], [4.835, 2.694, 20.08], [6.906, 4.409, 16.332], [4.226, 7.963, 21.713], [4.257, 2.707, 23.662], [8.524, 3.807, 18.004], [3.151, 0.343, 12.547], [9.737, 1.892, 12.369], [6.749, 0.916, 15.291], [9.089, 2.476, 16.878], [6.326, 2.825, 9.636], [10.327, 4.82, 15.767], [5.14, 1.414, 14.857], [2.369, 3.852, 18.651], [3.754, 9.914, 15.729], [4.391, 2.952, 14.59], [0.129, 3.076, 16.255], [7.572, 2.304, 16.037], [5.55, 4.242, 14.911], [3.613, 6.056, 16.089], [7.406, 3.348, 12.223], [7.372, 5.872, 13.265], [3.595, 2.924, 13.035]]}, "structure_after_r2SCAN": {"cell_angstrom": [10.5, 10.5, 29.0], "elements": "O Si O Si O O O Si Si Si Si O O O O O O O Si O O O O O O O O Si Si O O O Si Si Si Si O O O O O Si O Si Si O O Si O O O Si Si Si O O Si O O O O O O O O O O Si Si O O Si O O O O Hf O Hf O Hf O O O O O O O Hf O O O O Hf O Hf Hf Hf Hf Hf O O O O O O O O Hf Hf O O O O O O O O Hf Hf O O Hf O Hf O O Hf O Hf O Hf O O Hf O Hf O Hf Hf O Hf O O O O Ba Al Al O Al O O Ba Al O O O Ba O Ba O", "tags": "111000110111011110001100110111010010110011110001111000000001000001000001122112111111121221121221221122221211112111222112122222222112112122121122111111111111111111", "positions_angstrom": [[0.848, 5.411, 14.267], [3.866, 1.721, 11.936], [7.889, 1.251, 10.508], [8.991, 2.382, 6.38], [5.299, 9.043, 7.279], [9.316, 6.219, 5.294], [1.909, 10.269, 10.196], [8.515, 9.338, 13.862], [4.609, 7.704, 7.862], [3.769, 7.117, 12.453], [6.733, 2.316, 11.181], [3.251, 8.351, 11.518], [9.418, 9.768, 7.641], [0.057, 6.917, 12.17], [9.658, 5.401, 9.708], [5.121, 6.464, 11.707], [4.296, 5.132, 9.624], [3.86, 3.095, 8.167], [1.38, 1.75, 6.739], [6.755, 5.609, 5.286], [4.086, 7.552, 13.938], [4.92, 7.618, 9.434], [10.026, 8.776, 5.293], [5.055, 3.831, 6.027], [10.164, 2.765, 10.064], [7.768, 0.267, 13.739], [8.08, 2.36, 7.734], [5.386, 6.207, 10.103], [1.024, 5.692, 12.696], [0.921, 9.369, 12.286], [10.437, 7.407, 7.491], [9.881, 9.577, 14.73], [5.292, 5.45, 5.96], [2.692, 6.386, 6.311], [2.677, 0.94, 9.397], [8.342, 5.941, 8.92], [6.948, 5.75, 9.874], [0.454, 4.445, 11.829], [0.071, 2.704, 6.652], [8.96, 0.892, 5.675], [1.777, 4.389, 9.589], [2.368, 9.681, 11.62], [2.58, 6.0, 12.389], [10.271, 8.413, 11.627], [9.948, 10.167, 6.143], [8.339, 5.241, 7.479], [8.464, 3.611, 5.461], [7.345, 1.671, 8.99], [7.688, 8.125, 14.504], [8.885, 8.898, 12.296], [5.451, 1.473, 11.721], [4.161, 2.634, 6.645], [5.199, 0.071, 7.794], [8.218, 5.172, 5.86], [0.951, 0.298, 6.14], [2.693, 2.35, 5.973], [10.4, 7.28, 5.861], [2.547, 5.174, 7.404], [3.906, 0.121, 8.772], [10.23, 8.547, 9.997], [8.208, 7.57, 8.76], [5.4, 6.366, 7.327], [3.919, 6.022, 5.277], [6.625, 0.3, 8.501], [1.715, 1.569, 8.302], [3.148, 2.008, 10.506], [4.995, 1.237, 6.668], [9.597, 8.398, 8.491], [3.162, 4.442, 8.732], [3.12, 7.67, 7.205], [1.366, 6.71, 5.459], [0.261, 4.202, 10.175], [5.62, 5.778, 19.79], [1.812, 9.524, 23.368], [1.813, 6.026, 23.372], [6.904, 7.695, 18.565], [4.05, 4.322, 19.18], [1.81, 2.524, 23.369], [6.963, 8.148, 16.518], [0.634, 6.187, 19.73], [1.717, 7.82, 18.886], [0.355, 5.373, 17.088], [3.53, 1.171, 17.588], [3.32, 6.373, 18.758], [9.43, 0.85, 17.445], [4.217, 4.277, 21.359], [8.677, 4.725, 15.053], [9.466, 4.282, 21.358], [2.963, 7.775, 22.944], [5.531, 9.674, 19.7], [8.172, 9.842, 19.64], [9.47, 7.774, 21.359], [4.846, 8.06, 17.082], [2.959, 0.775, 22.941], [6.738, 0.777, 21.555], [10.379, 4.582, 18.792], [0.377, 9.524, 21.839], [5.628, 6.026, 21.843], [4.93, 7.772, 19.016], [8.759, 8.043, 19.274], [9.463, 0.781, 21.356], [1.492, 4.277, 21.554], [9.503, 9.528, 23.307], [9.501, 2.529, 23.309], [6.572, 6.247, 16.025], [9.505, 6.026, 23.314], [6.475, 10.032, 16.125], [8.98, 8.391, 17.262], [0.005, 9.67, 16.585], [7.206, 4.356, 19.271], [6.742, 4.278, 21.553], [3.105, 3.284, 15.594], [10.486, 2.572, 19.614], [1.397, 0.537, 16.172], [4.213, 0.776, 21.359], [7.064, 6.026, 23.372], [4.254, 9.527, 23.316], [1.423, 8.273, 16.999], [4.167, 0.523, 19.303], [8.208, 0.777, 22.94], [3.122, 9.202, 19.21], [4.254, 6.024, 23.312], [8.213, 7.775, 22.943], [1.497, 7.776, 21.553], [2.959, 4.274, 22.943], [7.061, 2.528, 23.37], [6.744, 7.775, 21.555], [5.624, 2.527, 21.842], [7.063, 9.525, 23.369], [8.889, 1.156, 19.415], [7.519, 2.474, 19.798], [5.625, 9.525, 21.844], [8.633, 5.735, 19.23], [0.237, 9.084, 19.499], [0.374, 2.527, 21.84], [5.722, 4.207, 17.816], [8.211, 4.277, 22.942], [1.488, 0.776, 21.552], [2.045, 2.328, 16.856], [0.376, 6.027, 21.843], [4.84, 2.518, 19.733], [6.922, 4.342, 16.031], [4.219, 7.782, 21.362], [4.251, 2.526, 23.311], [8.572, 3.688, 17.714], [3.158, 0.311, 12.486], [9.753, 1.868, 12.325], [6.717, 0.873, 15.041], [9.091, 2.358, 16.585], [6.35, 2.814, 9.636], [10.348, 4.741, 15.545], [5.106, 1.38, 14.659], [2.303, 3.703, 18.417], [3.726, 9.831, 15.447], [4.388, 2.928, 14.436], [0.124, 2.984, 15.98], [7.591, 2.248, 15.721], [5.537, 4.22, 14.654], [3.495, 5.99, 15.871], [7.447, 3.29, 12.193], [7.482, 5.852, 13.005], [3.565, 2.929, 12.907]]}, "run_times": ["melt and quench of 2 cells with the learned potential PET-MAD, 64 runs (162 atoms): 2,515 to 5,271 s each on 4 vCPUs (AMD EPYC, Intel Xeon).", "r²SCAN relaxation, 128 runs (162 atoms): 84 to 915 s each on 16 vCPUs (AMD EPYC, Intel Xeon).", "HSE06 single point, 4 runs (162 atoms): 379 to 1,149 s each on 16 vCPUs (AMD EPYC, Intel Xeon)."]}